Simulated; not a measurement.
{"fragment": "Zn(C2H5)(acac)", "formula": "ZnC7H12O2", "abbreviations": {"acac": "acetylacetonate, C5H7O2"}, "face": "Cu(111)", "about": "Part of a network of reactions for the thermal atomic layer deposition of Cu on itself. The slab was cut from the crystal at rev-vdW-DF2's lattice (a = 3.608 Å), and is 6.2 Å thick, with its lowest 50% of atoms held. In rev-vdW-DF2's tests of this slab with Cl, CO and an adatom, a finer k-mesh than the energies' moved an energy of adsorption by up to 0.02 eV (1.4%), a wider cell (where the site was the same) by 0.03 eV (2.2%), and more held layers by 0.04 eV (3.0%), where the percentages are of those energies' mean size.", "method": "Plane-wave PAW DFT. rev-vdW-DF2 made the structures and vibrations, from starts that learned potentials proposed, and r²SCAN+rVV10, optB88-vdW and RPBE are single points on those structures. optB88-vdW is close kin to rev-vdW-DF2, so their agreement shows little, and RPBE has no dispersion, so it binds large fragments too weakly. A star marks what is adsorbed. Each fragment is alone in its cell on a clean face, where a film that grows is crowded and rough. Energies are electronic, with no zero-point energy unless they say so. The slab is Cu100, with its lowest 50 atoms held, in a cell of 1.41 nm² by 25 Å, with a dipole correction. Its k-mesh is 2×2 shifted for structures and 3×3 shifted for energies, which are extrapolated from a Gaussian smearing of 0.2 eV. Each energy had a search for lower electronic states. rev-vdW-DF2's also tested for a magnet, and the other methods have spin only where it found one. Free molecules and solids were relaxed in rev-vdW-DF2 too, in cells and meshes of their own, and each method has one cutoff for them and the slab. Atoms count as bonded within 1.22 times the sum of their covalent radii plus 0.1 Å, and hollows of different stacking aren't told apart. Wavenumbers are with the slab held still, so by the reduced mass the stretch of a bond to one of its atoms is too low, by up to about half where that atom is much the lighter.", "search": "The learned potential PET-MAD relaxed 112 starts, which were made by docking it at random sites. It then tried 96 changes to the lowest. Another learned potential relaxed 144 more starts. DFT relaxed 4 of the proposed structures.", "known_errors": ["Against 9 binding energies of H, O and small molecules on Ru, Rh and Ir, derived from measurements, the mean absolute error was 0.33 eV (29% of the mean size) in rev-vdW-DF2, 0.49 (43%) in r²SCAN+rVV10, 0.33 (29%) in optB88-vdW and 0.29 (25%) in RPBE. In rev-vdW-DF2, all of them were too strong. RPBE's error is mostly that of NH₃ and two alkanes, which it binds too weakly or not at all. In rev-vdW-DF2, 7 differences between them of over 0.2 eV (0.61 on average) were 25% off, and 100% had the right sign. So rev-vdW-DF2 missed our pass mark (0.2 eV and 25%, with differences under 50% off and 85% right in sign). Trends between faces are barely tested. No measured case had a halogen, a precursor or a large ligand, or was on Mo or a compound.", "In all 26 whole reactions that were checked against tabulated enthalpies (of metal halides, carbonyls and RuO₄), all four methods put the way from the gaseous precursor to the film too far uphill, by a mean 1.6 to 1.9 eV a molecule (47% to 57% of the mean size). Their spread doesn't show this error, and how it's shared among the steps is unknown.", "A random 75 early fragments were searched again, about three times as hard and from another seed. In rev-vdW-DF2 that found a state over 0.1 eV lower (3% of a mean formation energy) in 6 of them, by at most 0.8 eV. The larger ones among them had had about 50 to 65 starts on PET-MAD, where later ones have 112."], "first_starts_that_became_something_else_on_PET-MAD": {"Zn(acac)* + C2H5*": 1}, "adsorption_energy_eV": {"reaction": "Zn(C2H5)(acac)(g) → Zn(C2H5)(acac)*", "rev-vdW-DF2": -1.19, "r²SCAN+rVV10": -1.68, "optB88-vdW": -1.37, "RPBE": 0.58, "range": "2.26 eV, 188% of their mean size (0.49 eV without RPBE)", "signs": "differ, but only by RPBE's"}, "formation_energy_eV": {"reaction": "Zn(solid) + 7 CH4(g) + 2 H2O(g) → Zn(C2H5)(acac)* + 10 H2(g)", "rev-vdW-DF2": 5.78, "r²SCAN+rVV10": 6.19, "optB88-vdW": 5.41, "RPBE": 8.37, "range": "2.96 eV, 46% of their mean size (0.78 eV without RPBE)", "signs": "agree"}, "desorption": {"about": "Whole, by detailed balance with an ideal gas, assuming that every collision sticks with no barrier, on 15 sites a nm². It may react sooner. The adsorbate's atoms vibrate harmonically on a rigid slab, with imaginary modes and those under 50 cm⁻¹ raised to that, which understates the entropy of what is loosely bound.", "°C": [200, 300, 400], "rev-vdW-DF2_zero_point_change_on_adsorbing_eV": -0.03, "free_energy_of_adsorption_at_10_Pa_eV": {"rev-vdW-DF2": [0.18, 0.46, 0.73], "r²SCAN+rVV10": [-0.31, -0.03, 0.24], "optB88-vdW": [0.0, 0.28, 0.56]}, "log10_rate_constant_per_s": {"rev-vdW-DF2": [5.6, 7.7, 9.2], "r²SCAN+rVV10": [0.4, 3.4, 5.5], "optB88-vdW": [3.8, 6.2, 7.9], "range": [5.2, 4.3, 3.7]}, "unbound_at_this_structure_or_too_weakly_bound_for_a_rate_in": ["RPBE"]}, "in_rev-vdW-DF2": {"bonded": "Zn to 3 Cu; C to 1 Cu", "bonds_to_the_slab_Å": {"Zn1–Cu(s)": [2.54, 2.76, 2.76], "C15–Cu(s)": [2.35]}, "own_bonds_Å": {"Zn1–C2": 2.01, "C2–C5": 1.52, "C9–C13": 1.51, "Zn1–O14": 2.04, "C13–O14": 1.27, "C13–C15": 1.44, "C15–C17": 1.44, "C17–C18": 1.51, "Zn1–O22": 2.05, "C17–O22": 1.27}, "bader_charge_e": -0.09, "bader_charges_e": {"Zn1": 0.83, "C2": -0.25, "C5": 0.03, "C9": -0.0, "C13": 0.81, "O14": -1.15, "C15": -0.15, "C17": 0.81, "C18": -0.0, "O22": -1.15}, "work_function_eV": {"clean": 5.04, "with_it": 4.47}, "d_band_centre_of_the_bonded_atoms_when_clean_eV": -2.45, "largest_move_of_a_slab_atom_Å": 0.2, "wavenumbers_cm-1": "30 36 43 48 72 81 83 88 101 111 126 131 143 163 199 208 217 230 254 388 407 461 520 540 593 604 651 827 874 908 910 923 975 990 992 997 1002 1098 1173 1193 1220 1333 1336 1354 1372 1393 1400 1409 1419 1428 1430 1435 1468 1529 2887 2914 2931 2932 2934 2963 2988 2996 2997 3031 3032 3062", "poses_and_their_eV_above_it_on_the_structures_mesh": [["Zn to 3 Cu; C to 1 Cu", 0.0], ["Zn to 3 Cu; C to 1 Cu", 0.02], ["Zn to 3 Cu; C to 1 Cu", 0.07]], "structure_Å": "Zn1 0.00 0.00 2.25; C2 0.12 1.80 3.13; H3 -0.50 1.62 4.03; H4 -0.37 2.60 2.55; C5 1.56 2.16 3.50; H6 1.60 3.08 4.12; H7 2.06 1.36 4.06; H8 2.17 2.36 2.60; C9 -2.45 -3.43 3.25; H10 -2.46 -3.46 4.36; H11 -2.38 -4.46 2.88; H12 -3.38 -2.96 2.92; C13 -1.27 -2.59 2.83; O14 -1.44 -1.33 2.82; C15 -0.03 -3.25 2.55; H16 -0.04 -4.33 2.69; C17 1.23 -2.61 2.83; C18 2.39 -3.48 3.26; H19 2.43 -3.47 4.36; H20 2.28 -4.52 2.93; H21 3.33 -3.06 2.89; O22 1.42 -1.36 2.83; Cu(s) -1.28 -0.96 -0.01; Cu(s) 1.27 -0.96 0.00; Cu(s) -0.01 1.24 0.04; Cu(s) -0.01 -3.22 0.20"}, "run_times": ["a search for a fragment's poses with the learned potential PET-MAD (122 atoms): 1,075 s on 16 vCPUs (AMD EPYC).", "relaxations with a learned potential, and not DFT (122 atoms): 37 s on one shared H100.", "rev-vdW-DF2 relaxation of a slab, 5 runs (100 to 122 atoms): 52 to 1,482 s each on 16 vCPUs (AMD EPYC, Intel Xeon).", "rev-vdW-DF2 single point on a slab, with a search for lower electronic states, 3 runs (100 to 122 atoms): 39 to 812 s each on 16 vCPUs (AMD EPYC, Intel Xeon).", "r²SCAN+rVV10 single point on a slab, with a search for lower electronic states, 2 runs (100 to 122 atoms): 264 to 382 s each on 16 vCPUs (AMD EPYC).", "optB88-vdW single point on a slab, with a search for lower electronic states, 2 runs (100 to 122 atoms): 76 to 194 s each on 16 vCPUs (AMD EPYC, Intel Xeon).", "RPBE single point on a slab, with a search for lower electronic states, 2 runs (100 to 122 atoms): 118 to 170 s each on 16 vCPUs (Intel Xeon).", "rev-vdW-DF2 force constants of an adsorbate by finite differences in the DFT code, 4 runs (122 atoms): 1,178 to 2,413 s each on 16 vCPUs (AMD EPYC, Intel Xeon)."]}